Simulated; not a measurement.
{"formula": "La3Pd7Ga4", "space_group": "C2/m", "property": "electric field gradients and quadrupole couplings", "method": {"name": "r²SCAN", "program": "our DFT code", "known_error": "In our tests on 74 crystals, 83 quadrupole couplings of various elements lay typically 10% from the measured ones, and within 25% four times in five, though small ones can be far off."}, "notes": ["The gradients are for atoms at rest. Vzz is the tensor's principal value of largest size. A coupling is the size of eQVzz/h, for the isotope's tabulated quadrupole moment Q (Stone, IAEA, INDC(NDS)-0833, 2021). A site's number counts its element's sites in the structure's order."], "caution": "Some of these results are doubtful; see the notes after them.", "values": {"sites": {"La1": {"Vzz_1e21_V_per_m2": -7.85, "asymmetry": 0.2, "isotope": "139La", "quadrupole_coupling_size_MHz": 39.1, "highest_NQR_line_MHz": 8.34}, "La2": {"Vzz_1e21_V_per_m2": 5.32, "asymmetry": 0.52, "isotope": "139La", "quadrupole_coupling_size_MHz": 26.5, "highest_NQR_line_MHz": 5.51}, "Pd1": {"Vzz_1e21_V_per_m2": -10.7, "asymmetry": 0.37, "isotope": "105Pd", "quadrupole_coupling_size_MHz": 170, "highest_NQR_line_MHz": 49.8}, "Pd2": {"Vzz_1e21_V_per_m2": 13.5, "asymmetry": 0.04, "isotope": "105Pd", "quadrupole_coupling_size_MHz": 215, "highest_NQR_line_MHz": 64.4}, "Pd3": {"Vzz_1e21_V_per_m2": -7.52, "asymmetry": 0.68, "isotope": "105Pd", "quadrupole_coupling_size_MHz": 120, "highest_NQR_line_MHz": 33.5}, "Pd4": {"Vzz_1e21_V_per_m2": 8.36, "asymmetry": 0.91, "isotope": "105Pd", "quadrupole_coupling_size_MHz": 133, "highest_NQR_line_MHz": 35.8}, "Ga1": {"Vzz_1e21_V_per_m2": 3.95, "asymmetry": 0.34, "Vzz_axis": "at 63° to its shortest bond (to Pd)", "isotope": "69Ga", "quadrupole_coupling_size_MHz": 16.3, "highest_NQR_line_MHz": 8.32}, "Ga2": {"Vzz_1e21_V_per_m2": -5.11, "asymmetry": 0.96, "Vzz_axis": "at 59° to its shortest bond (to Pd)", "isotope": "69Ga", "quadrupole_coupling_size_MHz": 21.1, "highest_NQR_line_MHz": 12.1}}}, "structure": {"cell": {"a": 16.143, "b": 4.319, "c": 9.423, "beta": 124.89}, "sites": [["La", "2a", 0, 0, 0], ["La", "4i", 0.3281, 0, 0.3178], ["Pd", "2c", 0, 0, 0.5], ["Pd", "4i", 0.1279, 0, 0.8637], ["Pd", "4i", 0.3045, 0, 0.6694], ["Pd", "4i", 0.492, 0, 0.7213], ["Ga", "4i", 0.1228, 0, 0.3959], ["Ga", "4i", 0.3246, 0, 0.966]], "relaxed_in": "r²SCAN", "starting_structure": "a calculated one from the Alexandria database"}, "ground_state": {"method": "r²SCAN", "program": "our DFT code", "energy_above_hull_meV_per_atom": 19, "magnetic_order": "none"}, "notes_on_the_results": {"notes": ["By Löwdin's projections, Ga1's p orbital along the axis of Vzz holds 0.69 electrons, and the two across it 0.79 each on average; Ga2's p orbital along the axis of Vzz holds 0.82 electrons, and the two across it 0.70 each on average. These counts move charge from anions to cations, so they compare only between sites with like neighbours, and to about 0.03 electron. In our tests an imbalance of under 0.2 electron followed the gradient poorly.", "The gradient at Pd1, Pd2, Pd3 and Pd4 is what is left of large parts that cancel. In our repeats of gradients over 0.3 × 10²¹ V/m² that passed our other checks, our DFT code's and VASP's sizes differed by over a quarter at 3 of 36 sites of Pd and 12 of 55 of Pt.", "At La1, La2, Pd1, Pd2, Pd3 and Pd4, a coarser mesh of k-points may change the gradient by up to a quarter, or by 0.04 × 10²¹ V/m² where it is small.", "Where the asymmetry is near 1, Vzz's sign and axis say little."]}, "run_times": {"this_property": ["Our DFT code, r²SCAN single point with electric field gradients, 2 runs (14 atoms): 15 s (324 k-points) and 36 s (675 k-points) on 16 vCPUs (AMD EPYC).", "Our DFT code, r²SCAN single point (14 atoms, 324 k-points): 27 s on 16 vCPUs (AMD EPYC).", "Together these used 21 vCPU-minutes."]}}